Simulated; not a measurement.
{"formula": "Ca3AsBr3", "space_group": "Pm-3m", "property": "electric field gradients and quadrupole couplings", "method": {"name": "r²SCAN+rVV10", "program": "dft", "known_error": "In our tests on 74 crystals, 83 quadrupole couplings of various elements lay typically 10% from the measured ones, and within 25% four times in five, though small ones can be far off."}, "notes": ["The gradients are for atoms at rest. Vzz is the tensor's principal value of largest size. A coupling is the size of eQVzz/h, for the isotope's tabulated quadrupole moment Q (Stone, IAEA, INDC(NDS)-0833, 2021).", "The remaining notes are on the crystal's structure and ground state.", "The gap in r²SCAN+rVV10 is typically 20 to 30% too narrow, by our tests."], "structure": {"cell": {"a": 5.889}, "sites": [["Ca", "3c", 0, 0.5, 0.5], ["As", "1b", 0.5, 0.5, 0.5], ["Br", "3d", 0.5, 0, 0]], "relaxed_in": "r²SCAN+rVV10", "starting_structure": "a calculated one from the Materials Project"}, "values": {"sites": {"Ca": {"Vzz_1e21_V_per_m2": -4.2, "asymmetry": 0.0, "isotope": "43Ca", "quadrupole_coupling_size_MHz": 4.15, "highest_NQR_line_MHz": 0.888}, "As": {"Vzz_1e21_V_per_m2": 0.0}, "Br": {"Vzz_1e21_V_per_m2": -10.7, "asymmetry": 0.0, "Vzz_axis": "along ⟨100⟩", "isotope": "79Br", "quadrupole_coupling_size_MHz": 80.1, "highest_NQR_line_MHz": 40.1}}}, "ground_state": {"method": "r²SCAN+rVV10", "program": "dft", "energy_above_hull_meV_per_atom": 0, "magnetic_order": "none"}, "notes_on_the_results": {"notes": ["Among the atoms of Br, Vzz lies along 3 different directions.", "By Löwdin's projections, Br's p orbital along the axis of Vzz holds 1.89 electrons, and the two across it 1.79 each on average. These counts move charge from anions to cations, so they compare only between sites with like neighbours, and to about 0.03 electron. In our tests an imbalance of under 0.2 electron followed the gradient poorly."]}, "run_times": {"this_property": ["r²SCAN+rVV10 single point with electric field gradients (7 atoms, 256 k-points): 7 s on 4 vCPUs (AMD EPYC).", "r²SCAN+rVV10 single point (7 atoms, 256 k-points): 9 s on 4 vCPUs (AMD EPYC).", "Together these used 64 vCPU-seconds."]}}